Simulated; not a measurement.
{"formula": "Sr13Al6Si8O", "space_group": "C2/m", "property": "plasma frequency and Fermi velocity", "method": {"name": "r²SCAN", "program": "The DFT code and BoltzTraP2 26.3.1", "known_error": "In our tests on 28 metals, its plasma frequencies missed the measured ones by 13% in the median and were mostly too high, most of all in the magnets Fe and FeSn, at 1.7 and 2.6 times the measured."}, "notes": ["BoltzTraP2 interpolated the bands from 214 irreducible k-points. The sums over the Fermi surface are at 300 K, without spin–orbit coupling. The plasma frequency is Drude's, unscreened. All electrons are taken to have one mean free path λ, which isn't calculated. Correlations that make electrons heavier are left out."], "caution": "Some of these results are doubtful; see the notes after them.", "values": {"plasma_frequency_eV": 1.54, "rms_fermi_velocity_1e5_m_per_s": 3.23, "resistivity_times_mean_free_path_1e-16_ohm_m2": 74.0, "lowest_plasma_frequency_eV": 0.33, "highest_plasma_frequency_eV": 2.47, "resistivity_times_mean_free_path_along_best_axis_1e-16_ohm_m2": 30.8, "resistivity_times_mean_free_path_along_worst_axis_1e-16_ohm_m2": null}, "structure": {"cell": {"a": 22.861, "b": 4.833, "c": 17.538, "beta": 125.25}, "sites": [["Sr", "2a", 0, 0, 0], ["Sr", "4i", 0.3056, 0, 0.3523], ["Sr", "4i", 0.3061, 0, 0.1089], ["Sr", "4i", 0.3154, 0, 0.609], ["Sr", "4i", 0.3475, 0, 0.8843], ["Sr", "4i", 0.4974, 0, 0.1402], ["Sr", "4i", 0.4984, 0, 0.3797], ["Al", "4i", 0.0658, 0, 0.3092], ["Al", "4i", 0.0692, 0, 0.5523], ["Al", "4i", 0.0726, 0, 0.7948], ["Si", "4i", 0.13, 0, 0.2338], ["Si", "4i", 0.1325, 0, 0.965], ["Si", "4i", 0.1386, 0, 0.4834], ["Si", "4i", 0.1443, 0, 0.7282], ["O", "2b", 0, 0.5, 0]], "relaxed_in": "r²SCAN", "starting_structure": "a calculated one from the Materials Project"}, "ground_state": {"method": "r²SCAN", "program": "dft", "energy_above_hull_meV_per_atom": 5, "magnetic_order": "none"}, "notes_on_the_results": {"notes": ["The plasma frequency is 2.47 eV along b, 0.92 at 2° from c and 0.33 at 2° from the normal to the bc plane, with a root mean square of 1.54.", "The resistivity times λ is 30.8 × 10⁻¹⁶ Ω m² along b, 140 at 2° from c and 1100 at 2° from the normal to the bc plane, with a harmonic mean of 74.0. A product of over 999 isn't given as a value, since it is only rough, and the k-mesh's noise can make it far too low."]}, "run_times": {"this_property": ["r²SCAN single point with band energies, 5 runs (28 atoms, 81 k-points): from 30 s (bands at 34 k-points) to 81 s (bands at 320 k-points) on 16 vCPUs (AMD EPYC), summing to 4.2 min.", "BoltzTraP2, band interpolation and Boltzmann transport, 3 runs (28 atoms, 7 bands): from 2 s (34 irreducible k-points) to 3 s (88 irreducible k-points) on 4 vCPUs (AMD EPYC), summing to 7 s.", "Together these used 68 vCPU-minutes."]}}